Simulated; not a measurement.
{"fragment": "SiH3SiH2", "formula": "Si2H5", "covered_by": "acac*, 3 in the cell, or 1.9 a nm²", "abbreviations": {"acac": "acetylacetonate, C5H7O2"}, "face": "Ir(111)", "about": "Part of a network of reactions for the thermal atomic layer deposition of Ir on itself. The slab was cut from the crystal at rev-vdW-DF2's lattice (a = 3.859 Å), and is 11.1 Å thick, with its lowest 67% of atoms held. In rev-vdW-DF2's tests of this slab with Cl, CO and an adatom, a finer k-mesh than the energies' moved an energy of adsorption by up to 0.02 eV (1.0%), a wider cell (where the site was the same) by 0.05 eV (2.3%), and more held layers by 0.06 eV (2.9%), where the percentages are of those energies' mean size.", "method": "Plane-wave PAW DFT in our DFT code. rev-vdW-DF2 made the structures and vibrations, from starts that learned potentials proposed, and r²SCAN+rVV10, optB88-vdW and RPBE are single points on those structures. optB88-vdW is close kin to rev-vdW-DF2, so their agreement shows little. RPBE has no dispersion, so it binds large fragments too weakly, to the slab and to each other. A star marks what is adsorbed. Energies are electronic, with no zero-point energy unless they say so. PET-MAD ran with D3 dispersion. The slab is Ir150, with its lowest 100 atoms held, in a cell of 1.61 nm² by 32.5 Å, with a dipole correction. Its k-mesh is 2×2 shifted for structures and 3×3 shifted for energies, which are extrapolated from a Gaussian smearing of 0.2 eV. Each energy had a search for lower electronic states. rev-vdW-DF2's also tested for a magnet, and the other methods have spin only where it found one. In a bond or a structure the slab's atoms are marked (s) and the layer's (l), and z is from the slab's highest atom under the layer alone. Atoms count as bonded within 1.22 times the sum of their covalent radii plus 0.1 Å, and hollows of different stacking aren't told apart. Wavenumbers are with the slab held still, so by the reduced mass the stretch of a bond to one of its atoms is too low, by up to about half where that atom is much the lighter. The layer is held still too, so the stretch of a heavy atom's bond to one of its light atoms can be several times too low. The layer's copies are spectators, and whatever the equation names is added to them. Every structure has that same count, which stay whole on the slab but are arranged anew, and its energy is taken against the layer alone, as its own search arranged it, which needn't be the lowest way. What is added can squeeze the spectators into the rest of a small cell, which can cost more than on a wide face at this coverage. Only a metal atom that is added, bare or in a complex, may bond to spectators, and not if one of its ligands is their like. Any other bond to one counts as another species, and so as another step. Whether such a layer would form, or last at a process's temperature, isn't tested here.", "the_layer_alone_in_rev-vdW-DF2": {"copies_by_their_bonds": {"C to 1 Ir (×2); O to 1 Ir (×2)": 3}}, "known_errors": ["Against 9 binding energies of H, O and small molecules on Ru, Rh and Ir, derived from measurements, the mean absolute error was 0.33 eV (29% of the mean size) in rev-vdW-DF2, 0.49 (43%) in r²SCAN+rVV10, 0.33 (29%) in optB88-vdW and 0.29 (25%) in RPBE. In rev-vdW-DF2, all of them were too strong. RPBE's error is mostly that of NH₃ and two alkanes, which it binds too weakly or not at all. In rev-vdW-DF2, 7 differences between them of over 0.2 eV (0.61 on average) were 25% off, and 100% had the right sign. So rev-vdW-DF2 missed our pass mark (0.2 eV and 25%, with differences under 50% off and 85% right in sign). Trends between faces are barely tested. No measured case had a halogen, a precursor or a large ligand, or was on Mo or a compound.", "That check is of clean faces. Among spectators only two values were checked, water's binding among O on Ru and CO's barrier to burning among O on Rh (with 0.44 of a layer, against the measured 0.5), and the mean absolute error was 0.18 eV (20% of the mean size) in rev-vdW-DF2, 0.33 (37%) in r²SCAN+rVV10, 0.18 (21%) in optB88-vdW and 0.27 (30%) in RPBE. These are too few for a pass.", "A lower arrangement may exist. A fragment that is no step's reactant has seldom had such a start.", "Of 161 random states and tops on covered faces, a search twice as long from another seed found one lower by over 0.1 eV for 29 (18%), by 1.12 eV at most, and only a higher one for 25. It found one for 1 of the 2 that had none.", "In 14 random cases with no spin in the narrower cells, VASP's r²SCAN+rVV10 gave the saddles' heights over their two ends within 0.008 eV of this program's on average (1.0% of their mean size), and 0.04 eV at worst."], "search": "The learned potential PET-MAD relaxed 56 starts, and then 32 changes to the lowest. Some were set aside, as it broke up (53 starts); a spectator broke up (2 starts). Another learned potential relaxed the lowest again. DFT relaxed 4 of the proposed structures.", "reaction": "2 SiH4(g) → SiH3SiH2* + 1.5 H2(g)", "its_energy_eV": {"covered": {"rev-vdW-DF2": 1.41, "r²SCAN+rVV10": 1.38, "optB88-vdW": 1.31, "RPBE": 1.89, "range": "0.58 eV, 39% of their mean size (0.10 eV without RPBE)", "signs": "agree"}}, "in_rev-vdW-DF2": {"bonded": "it lies clear of the slab", "bonds_to_the_slab_Å": "none, and the nearest contact is 3.32 Å", "own_bonds_Å": {"Si1–H2": 1.5, "Si1–H3": 1.5, "Si1–Si4": 2.34, "Si4–H5": 1.49, "Si4–H6": 1.49, "Si4–H7": 1.5}, "bader_charge_e": 0.01, "bader_charges_e": {"Si1": 1.17, "H2": -0.65, "H3": -0.65, "Si4": 2.04, "H5": -0.64, "H6": -0.63, "H7": -0.64}, "work_function_eV": {"the_layer_alone": 4.07, "with_it": 4.21}, "moment_of_the_cell_μB": 0.99, "wavenumbers_cm-1": "29 45 51 66 69 143 183 376 397 418 578 610 831 896 906 910 2109 2116 2134 2139 2158", "to_the_nearest_spectators_Å": ["Si1–H(l) 3.10", "Si4–H(l) 3.13", "Si4–H(l) 3.28"], "structure_Å": "Si1 0.00 0.00 5.94; H2 -0.31 0.21 7.40; H3 0.27 -1.45 5.71; Si4 -1.60 0.92 4.51; H5 -1.63 2.40 4.72; H6 -1.28 0.61 3.08; H7 -2.95 0.37 4.84; H(l) 1.10 -0.11 3.05; H(l) -4.35 1.48 3.11; H(l) -1.33 -2.06 3.17"}, "notes": ["On the clean face it relaxed to 2 SiH* + 3 H*.", "Some of the clean face's values are from a cell of another width."], "doubts": ["Some of these results are doubtful; see the notes after them."], "notes_on_the_results": {"doubts": ["In rev-vdW-DF2 3 of 4 starts of SiH3SiH2* didn't stay as they were. The lowest of those became SiH2SiH* + 2 H*, 5.47 eV below the given state, which may be short-lived."]}, "run_times": ["a search for a fragment's layers with the learned potential PET-MAD (276 atoms): 7,503 s on 16 vCPUs (AMD EPYC).", "anneals by molecular dynamics, and relaxations with a learned potential, and not DFT (192 atoms): 112 s on one shared H100.", "relaxations with a learned potential, and not DFT, 2 runs (192 to 199 atoms): 3 to 5 s each on one shared H100.", "rev-vdW-DF2 relaxation of a slab in our DFT code, 9 runs (192 to 199 atoms): 478 to 10,275 s each on 16 vCPUs (AMD EPYC, Intel Xeon).", "a run of our DFT code that needed more memory, 2 runs (192 to 199 atoms): 279 to 823 s each on 16 vCPUs (AMD EPYC, Intel Xeon).", "rev-vdW-DF2 single point on a slab in our DFT code, with a search for lower electronic states, 3 runs (192 to 199 atoms): 841 to 1,576 s each on 32 vCPUs (AMD EPYC).", "a search for a fragment's poses with the learned potential PET-MAD (157 atoms): 295 s on 16 vCPUs (Intel Xeon).", "a search for a fragment's poses among spectators with the learned potential PET-MAD (199 atoms): 1,650 s on 16 vCPUs (Intel Xeon).", "r²SCAN+rVV10 single point on a slab in our DFT code, with a search for lower electronic states (192 atoms): 761 s on 16 vCPUs (AMD EPYC).", "optB88-vdW single point on a slab in our DFT code, with a search for lower electronic states (192 atoms): 290 s on 16 vCPUs (AMD EPYC).", "RPBE single point on a slab in our DFT code, with a search for lower electronic states (192 atoms): 187 s on 16 vCPUs (AMD EPYC).", "rev-vdW-DF2 single point on a slab in our DFT code, with a search for lower electronic states (192 atoms): 154 s on 16 vCPUs (AMD EPYC).", "rev-vdW-DF2 force constants of an adsorbate by finite differences in our DFT code, 2 runs (199 atoms): 2,629 to 3,526 s each on 16 vCPUs (AMD EPYC).", "r²SCAN+rVV10 single point on a slab in our DFT code, with a search for lower electronic states (199 atoms): 1,438 s on 32 vCPUs (AMD EPYC).", "optB88-vdW single point on a slab in our DFT code, with a search for lower electronic states (199 atoms): 1,096 s on 32 vCPUs (AMD EPYC).", "RPBE single point on a slab in our DFT code, with a search for lower electronic states (199 atoms): 810 s on 32 vCPUs (AMD EPYC)."]}